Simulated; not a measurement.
{"formula": "HfGe2", "space_group": "Cmcm", "property": "surface energy and work function", "of": {"face": "(0 0 1)", "termination": "HfGe2, with HfGe2 at 1.87 Å beneath it as cut"}, "method": {"name": "r²SCAN on a slab", "program": "dft", "known_error": "In our r²SCAN tests, work functions were 0.2 eV too low on average and up to 0.7 (37 faces of 16 crystals), and five elements' mean surface energies within 21% of measurement; compounds' are untested."}, "notes": ["The surface stress is rough: in our test on one face of a metal, it went from 0.8 to 1.9 N/m with the mesh and the thickness.", "The cut breaks 21.1 Hf–Ge (2.76 to 2.86 Å), 10.5 Ge–Ge (2.58 to 2.66 Å) and 3.5 Hf–Hf (3.71 Å) bonds per nm², for the two new faces together.", "The slab is bare and stoichiometric. A learned potential (PET-OMat) chose its cut and starting positions, from which r²SCAN relaxed it. A reconstruction may have been missed, and no other thickness was tried.", "The values leave out spin–orbit coupling."], "structure": {"cell": {"a": 3.788, "b": 15.047, "c": 3.746}, "sites": [["Hf", "4c", 0, 0.1065, 0.25], ["Ge", "4c", 0, 0.4409, 0.25], ["Ge", "4c", 0, 0.7498, 0.25]], "relaxed_in": "r²SCAN", "starting_structure": "a measured one from the Crystallography Open Database", "slab": {"atoms": 24, "thickness_A": 15.0, "surface_cell": {"a": 3.79, "b": 7.76, "gamma": 75.9}}}, "values": {"surface_energy_J_per_m2": 1.15, "work_function_eV": 4.26, "tensile_surface_stress_averaged_over_directions_N_per_m": 2.2, "outer_atoms_move_out_from_slab_middle_A": {"Hf": -0.17, "Ge": 0.08}}, "ground_state": {"method": "r²SCAN", "program": "dft", "energy_above_hull_meV_per_atom": 0, "magnetic_order": "none"}, "notes_on_the_results": {"notes": ["Another cut of this face gives 1.18 J/m²."]}, "run_times": {"this_property": ["The learned potential PET-OMat, first guess at the structure, which DFT may not use (6 atoms): 15 s on 4 vCPUs (Intel Xeon).", "The learned potential PET-OMat, screening and relaxations of candidate slabs, 3 runs (at most 112 atoms): from 24 s (1 face) to 1.8 min (13 faces) on 16 vCPUs (AMD EPYC), summing to 2.8 min.", "r²SCAN relaxation in a fixed cell, 4 runs (cell with vacuum): from 26 s (12 atoms, 100 k-points, 3 steps) to 15 min (48 atoms, 30 k-points, 5 steps) on 16 vCPUs (AMD EPYC), summing to 22 min.", "r²SCAN single point, 8 runs: from 14 s (12 atoms, 225 k-points, cell with vacuum) to 5.3 min (48 atoms, 60 k-points, cell with vacuum) on 16 vCPUs, summing to 10 min.", "Together these used 9.4 vCPU-hours.", "These runs were for 4 cuts of its faces together."]}}